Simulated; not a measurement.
{"formula": "Ti6O", "space_group": "P-31m", "property": "core-level shift in X-ray photoemission", "of": {"line": "Ti 2p", "reference": "titanium, in space group 194"}, "method": {"name": "r²SCAN without spin–orbit coupling, with a core electron lifted to the Fermi level on one atom in a supercell of 42 atoms, and the valence electrons relaxed (ΔSCF). Our own script subtracts the reference crystal's result", "program": "VASP 6.6.1", "known_error": "In our tests on 43 lines of metals it missed the measured shifts by 0.3 eV on average, and Pd's and Pt's in intermetallics were about 0.6 too high."}, "notes": ["A positive shift is a higher binding energy than the reference's. The initial-state part is from the level's depth in the ground state, and the screening part is positive where the hole is screened less well than in the reference. Satellites, vibrations and surfaces are left out.", "The level's depth is from the crystal's own cell, and the screening part from two runs of the supercell with the same settings, with the hole and without. There the hole's atom is a species of its own, and the others may have softer PAW files.", "The reference was calculated at its measured structure.", "The remaining notes are on the crystal's structure and ground state.", "A real form can lie above another if it is made at high pressure or temperature. DFT can also misrank two forms, as r²SCAN puts rutile above anatase, and hcp Co above bcc."], "values": {"binding_energy_from_the_fermi_level_eV": 453.81, "binding_energy_shift_eV": 0.01, "initial_state_part_eV": -0.02, "screening_part_eV": 0.03, "counted_from": "the Fermi level", "reference_counted_from": "the Fermi level"}, "structure": {"cell": {"a": 5.105, "c": 4.724}, "sites": [["Ti", "6k", 0.3306, 0, 0.2603], ["O", "1a", 0, 0, 0]], "relaxed_in": "r²SCAN", "starting_structure": "a calculated one from the Materials Project"}, "ground_state": {"method": "r²SCAN", "program": "our DFT code", "energy_above_hull_meV_per_atom": 12, "magnetic_order": "none"}, "notes_on_the_results": {"notes": ["The remaining notes are on the crystal's structure and ground state.", "The crystal lies 12 meV per atom above another structure of this formula, a measured one (COD 1529015) in space group P-31c."]}, "run_times": {"this_property": ["VASP, r²SCAN ground state with its core levels, 2 runs: 37 s (2 atoms, 6,776 k-points) and 92 s (7 atoms, 1,100 k-points) on 16 vCPUs.", "VASP, r²SCAN ΔSCF core-level binding energy from a ground state and a core-hole run, 2 runs: 8.3 min (36 atoms, 4×4×4 k-mesh) and 15 min (42 atoms, 48 k-points) on 16 vCPUs.", "Together these used 6.8 vCPU-hours.", "Its runs, timed or not, include those on its reference."]}}